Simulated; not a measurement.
{"formula": "Cs2RbCrCl6", "space_group": "Fm-3m", "property": "refractive index and optical absorption", "method": {"name": "r²SCAN+U+rVV10 by independent particles, moved to HSE06's gap, without excitons, local fields, phonons or spin–orbit coupling", "program": "dft", "known_error": "We have no test on magnets, and in our tests on 54 other crystals with direct gaps over 1.2 eV, it missed the refractive index measured below the gap by 3% on average."}, "notes": ["In a magnet one shift for all transitions is crude, and those within an ion's own shell, which colour many such crystals, are missing.", "The onsets share the error of HSE06's gap. In our tests on 44 magnetic insulators of 3d metals, HSE06 missed the measured gap, mostly an edge of absorption, by 0.7 eV on average, and was usually too wide.", "The remaining notes are on the crystal's structure and ground state.", "In our tests on five chlorides and bromides, the gap in r²SCAN with a U was up to 1.5 eV too narrow.", "r²SCAN+U+rVV10 can choose the wrong magnetic order, or give one to a crystal that really has none."], "caution": "Some of these results are doubtful; see the notes after them.", "structure": {"cell": {"a": 10.765}, "sites": [["Cs", "8c", 0.25, 0.25, 0.25], ["Rb", "4a", 0, 0, 0], ["Cr", "4b", 0.5, 0.5, 0.5], ["Cl", "24e", 0.2816, 0, 0]], "relaxed_in": "r²SCAN+U+rVV10 (U = 1 eV on Cr)", "starting_structure": "a calculated one from the Alexandria database"}, "values": {"refractive_index_at_long_wavelengths": 1.7, "electronic_permittivity": 2.89, "refractive_index_at_589_nm": 1.73, "abbe_number": 33, "onset_of_direct_absorption_at_1_per_μm_eV": 4.53, "onset_above_band_gap_eV": 0.13, "onset_of_direct_absorption_at_10_per_μm_eV": 4.92, "direct_absorption_at_589_nm_per_μm": 0, "efficiency_of_an_ideal_solar_cell_0.5_μm_thick_by_direct_absorption_percent": 0.0}, "ground_state": {"method": "r²SCAN+U+rVV10", "program": "dft", "energy_above_hull_meV_per_atom": 11, "magnetic_order": "antiferromagnetic"}, "notes_on_the_results": {"notes": ["Every transition is moved up by 1.14 eV, which makes the least direct gap 4.42 eV, as in HSE06. That is also its band gap, to within 0.02 eV.", "The transition across r²SCAN+U+rVV10's least direct gap is forbidden or nearly so: its Kane energy 2|p|²/m is under 0.01 eV. The first transition at that point whose mean Kane energy is 1 eV or more lies 2.04 eV higher.", "The polarisations' onsets lie close together: their spread, from where one reaches 1 per μm to where all do, is 0.01 eV.", "Up to 11 eV, the mean ε₂, smoothed by 0.1 eV, has peaks of 2.3 at 5.0 eV, 5.7 at 6.6 eV, 2.8 at 8.0 eV and 3.6 at 9.3 eV.", "The order of its spins splits polarisations that the given structure makes alike, so the spread of the onsets is unsure, and the birefringence may owe something to that order.", "The remaining notes are on the crystal's structure and ground state.", "The spins lie 7.6 Å or more apart and hardly couple, so they would be paramagnetic at all but the lowest temperatures."]}, "run_times": {"this_property": ["HSE06 single point with band energies (20 atoms, 16 k-points, bands at 2 k-points, spin-polarised): 95 s on 16 vCPUs (AMD EPYC).", "r²SCAN+U+rVV10 single point with independent-particle optics (20 atoms, 64 k-points, 202 bands, k·p interpolation between the k-points, spin-polarised): 74 s on 16 vCPUs (Intel Xeon).", "r²SCAN+U+rVV10 single point with independent-particle optics (20 atoms, 64 k-points, 1 k-point for the optics, 55 empty bands, spin-polarised): 54 s on 16 vCPUs (Intel Xeon).", "Together these used 59 vCPU-minutes."]}}